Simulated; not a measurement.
{"formula": "MgAg14Sn", "space_group": "P4/mmm", "property": "Mössbauer parameters", "of": {"nucleus": "119Sn"}, "method": {"name": "r²SCAN", "program": "dft", "known_error": "In our tests its isomer shifts missed 27 measured ones by 0.12 mm/s on average, and its splittings were typically a quarter off, and too large for tin(II)."}, "notes": ["The parameters are for atoms at rest. Velocities are for the γ ray of 23.87 keV. The splitting has the sign of eQVzz, for the excited level's tabulated quadrupole moment Q of −132 mb (Stone, IAEA, INDC(NDS)-0833, 2021).", "The isomer shift is against CaSnO₃ or SnO₂, from the density at the nucleus by a straight line that is fitted to the measured shifts of 27 sites. How well it ranks similar crystals hasn't been tested.", "Spin–orbit coupling is left out, which can move the gradients at and beside Sn. In our tests it moved some heavy elements' by next to nothing, and Bi's in Bi₂Se₃ by over half.", "The remaining notes are on the crystal's structure and ground state.", "r²SCAN puts grey tin, the reference for Sn, about 0.1 eV per atom too far below white tin, the metal (against the real difference in Mehl et al., arXiv:2010.07168). So a metal's formation energy can be about 0.1 eV too high for each Sn atom, as our fit to measured intermetallics also finds, with a wide scatter. That changes its energy above the hull only where elemental Sn is a competing phase."], "values": {"sites": {"Sn": {"isomer_shift_mm_per_s": 2.0, "quadrupole_splitting_mm_per_s": null}}}, "structure": {"cell": {"a": 5.847, "c": 8.281}, "sites": [["Mg", "1a", 0, 0, 0], ["Ag", "1b", 0, 0, 0.5], ["Ag", "1d", 0.5, 0.5, 0.5], ["Ag", "2e", 0, 0.5, 0.5], ["Ag", "2f", 0, 0.5, 0], ["Ag", "8r", 0.2472, 0.2472, 0.2535], ["Sn", "1c", 0.5, 0.5, 0]], "relaxed_in": "r²SCAN", "starting_structure": "a calculated one from the Alexandria database"}, "ground_state": {"method": "r²SCAN", "program": "dft", "energy_above_hull_meV_per_atom": 13, "magnetic_order": "none"}, "notes_on_the_results": {"notes": ["At Sn the calculation gives a quadrupole splitting of +0.01 mm/s, from Vzz = −0.094 along c and η = 0 (a coarser mesh of k-points changes it by 0.03 mm/s), with Vzz in 10²¹ V/m². The mesh changes the quadrupole splitting by more than its size, so it isn't given as a value.", "By Löwdin's projections, Sn's valence shell holds 1.65 s and 3.36 p electrons, of which the p orbital along the axis of Vzz holds 1.12 electrons, and the two across it 1.12 each on average. These counts move charge from anions to cations, so they compare only between sites with like neighbours, and to about 0.03 electron. In our tests an imbalance of under 0.2 electron followed the gradient poorly. In a few test crystals an s electron was worth about +3.6 mm/s of shift, and a p electron −0.4."]}, "run_times": {"this_property": ["r²SCAN single point with electric field gradients (16 atoms, 640 k-points): 23 s on 16 vCPUs (Intel Xeon).", "r²SCAN single point with electric field gradients (16 atoms, 288 k-points): 55 s on 4 vCPUs (Intel Xeon).", "r²SCAN single point (16 atoms, 768 k-points): 19 s on 16 vCPUs (AMD EPYC).", "Together these used 15 vCPU-minutes."]}}